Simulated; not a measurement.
{"formula": "MgWFe4", "space_group": "F-43m", "property": "electric field gradients and quadrupole couplings", "method": {"name": "r²SCAN", "program": "dft", "known_error": "In our tests on 74 crystals, none a known magnet or with a U, 83 quadrupole couplings lay typically 10% from the measured ones, but small ones can be far off, and in four salts with nearly degenerate d orbitals Fe's Mössbauer splittings were mostly 1.6 to 3 times too large."}, "notes": ["The gradients are for atoms at rest. Vzz is the tensor's principal value of largest size.", "Spin–orbit coupling is left out, which can move the gradients at and beside W. In our tests it moved some heavy elements' by next to nothing, and Bi's in Bi₂Se₃ by over half.", "The gradients are those of the magnetic state, whose order, uneven filling of the orbitals or slight distortion can give a site a gradient or an asymmetry that the structure's symmetry forbids. Where it makes a site's atoms differ, the largest is given.", "The remaining notes are on the crystal's structure and ground state.", "r²SCAN puts the magnetic metals Cr, Fe and Co too low in energy beside many of their compounds, so one that has been made can seem unstable, most of all where that element is among its competing phases.", "The magnetic orders were compared without spin–orbit coupling, which is strong on W, and can change which is lowest.", "r²SCAN can give a metal moments that are too large, or that the real one lacks, and can choose the wrong order."], "values": {"sites": {"Mg": {"Vzz_1e21_V_per_m2": 0.0}, "W": {"Vzz_1e21_V_per_m2": 0.0}, "Fe": {"Vzz_1e21_V_per_m2": -8.25, "asymmetry": 0.0, "Vzz_axis": "along ⟨111⟩"}}}, "structure": {"cell": {"a": 6.791}, "sites": [["Mg", "4a", 0, 0, 0], ["W", "4c", 0.25, 0.25, 0.25], ["Fe", "16e", 0.6254, 0.6254, 0.6254]], "relaxed_in": "r²SCAN", "starting_structure": "a calculated one from the Alexandria database"}, "ground_state": {"method": "r²SCAN", "program": "dft", "energy_above_hull_meV_per_atom": 199, "magnetic_order": "ferrimagnetic"}, "notes_on_the_results": {"notes": ["Among the atoms of Fe, Vzz lies along 4 different directions.", "By Löwdin's projections, Fe's d orbitals hold 6.83 electrons, and dxy + dx²−y² − (dxz + dyz)/2 − dz² is −0.18, with z along the axis of Vzz. These counts move charge from anions to cations, so they compare only between sites with like neighbours, and to about 0.03 electron. A positive imbalance makes Vzz more positive, but uneven p orbitals, which aren't counted, often outweigh it."]}, "run_times": {"this_property": ["r²SCAN single point with electric field gradients (6 atoms, 17×17×17 k-mesh, spin-polarised): 37 s on 16 vCPUs (AMD EPYC).", "r²SCAN single point with electric field gradients (6 atoms, 13×13×13 k-mesh, spin-polarised): 65 s on 4 vCPUs (AMD EPYC).", "r²SCAN single point (6 atoms, 10×10×10 k-mesh, spin-polarised): 46 s on 4 vCPUs (AMD EPYC).", "Together these used 17 vCPU-minutes."]}}